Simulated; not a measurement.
{"material": "A free film of monoclinic (P2₁/c) ZrO2 with (001) faces, 6 layers of cations thick, at its crystal's own lattice, with 1 × (H2O taken up) on each face of the cell", "series": ["A free film of monoclinic (P2₁/c) ZrO2 with (001) faces, 6 layers of cations thick, at its crystal's own lattice, with both faces ended alike. What changes is the ending.", "A free film of a compound in the phase monoclinic (P2₁/c) with (001) faces, 6 layers of cations thick, at its crystal's own lattice, with 1 × (H2O taken up) on each face of the cell. What changes is the compound.", "A free film of monoclinic (P2₁/c) ZrO2 with (001) faces, 6 layers of cations thick, at its crystal's own lattice, with n × (H2O taken up) on each face of the cell. What changes is the number n.", "A free film of ZrO2 with faces that come from the fluorite cube's {100}, 6 layers of cations thick, at its crystal's own lattice, with 1 × (H2O taken up) on each face of the cell. What changes is the phase and its face."], "method": "Plane-wave PAW DFT in VASP 6.6.1, with static nuclei and a 600 eV cutoff, on a neutral periodic film of Zr12O26H4 with 14 Å of vacuum and a dipole correction. It was cut from the crystal's r²SCAN+rVV10 structure (indexed on a cell of 5.130, 5.234 and 5.291 Å at 90.0°, 99.1° and 90.0°), with a face of 5.130 × 5.234 Å at 90.0°. Energies are on a 2×2 k-mesh that is shifted off Γ. Levels are on a 2×2 one with Γ, which can miss a band's edge, and so are HSE06's energies, as differences from r²SCAN+rVV10's. One-shot HSE06 is HSE06's energy and levels on r²SCAN+rVV10's orbitals, without self-consistency. There is no vibrational energy, substrate or electrode. The learned potential PET-MAD, with an electrostatic term of ours, relaxed 453 arrangements of a face on 1 cut of the crystal, with the inside held, and then 48 whole films. With its steps, r²SCAN+rVV10 relaxed 3 structures, and this is the lowest that keeps the phase. The others ended +0.05 and +0.06 eV from it. No larger cell was searched, and no other phase unless the film fell into it. Every atom was free, with no symmetry. The other functionals' values are single points on that structure and on its crystal's. By our own marks, a film keeps its phase if at most a twentieth of its middle layers' bonds break, as few are new, and as vectors they lie within 0.42 Å of the crystal's on average. A bond that moves by over 1.2 Å counts as broken.", "known_errors": ["r²SCAN+rVV10's adsorption energies of water, with no vibrations, against 10 heats measured on oxides' powders: 39% off on average (our mark is 25%), and 10 are too large in size; the changes between them are 59% off (mark 50%), and 26 of 33 go the right way. This missed our marks.", "r²SCAN+rVV10's adsorption energies of water and ammonia, with no vibrations, against 6 from thermal desorption off single faces of TiO2 and MgO: 24% off on average (our mark is 25%), and 5 are too large in size; the changes between them are 40% off (mark 50%), and 6 of 6 go the right way. This met our marks.", "r²SCAN+rVV10's surface energies with water, against 7 measured on powders: 62% off on average (our mark is 25%), and 0 are too large in size; the changes between them are 92% off (mark 50%), and 13 of 17 go the right way. This missed our marks.", "The crystals' ionisation energies in HSE06, one-shot or self-consistent, against 9 from photoemission on oxides and GaN: 7% off on average (our mark is 10%), and 3 are too large in size; the changes between them are 71% off (mark 50%), and 24 of 27 go the right way. This missed our marks.", "A search with twice the effort, from another seed, found a lower form, by over 0.02 J/m², in 3 of 34 films with an ending or moved ions that keep their phase. The largest gain was 0.09 J/m², or 8% of their mean surface energy.", "The records give the forms so found, but a film with no such start may have missed as much.", "With hydrogen on the faces, the levels depend on which of several nearly tied arrangements is lowest. In 33 of our first 94 watered films with several forms, those within 0.1 eV of each other differed by over 0.5 eV in the vacuum's step, and by up to 1.9 eV, or 30% of an ionisation energy.", "In PBEsol, Quantum ESPRESSO's energies for each area differ from VASP's by 1.1% on average, in 82 of our bare films.", "On average over the 319 of our bare ZrO2 films that had both, one-shot HSE06 differs from self-consistent HSE06 by 0.2% in the energy for each area, +0.05 eV (+0.6%) in the ionisation energy and +0.12 eV (+2.4%) in the gap."], "thickness_at_the_crystal's_density_nm": 1.57, "r²SCAN+rVV10_phase": "Of the 42 bonds that its middle has as cut, it has broken 0, and it has made 0 new. As vectors they lie 0.05 Å from the crystal's. The coordination there is 6.7. So it keeps its phase.", "energies": {"about": "The film's energy over that of its crystal and the gases, for the area of its two faces, so it's their mean. The cell takes up 2 H2O, as free molecules at 0 K.", "surface_energy_J_per_m2": {"r²SCAN+rVV10": 0.548, "r²SCAN": 0.409, "PBEsol": 0.379, "LDA": 0.357, "one-shot HSE06": 0.407, "HSE06": 0.403, "spread_as_percent_of_the_main_value": 35}, "the_compound's_usual_phase": "monoclinic (P2₁/c)", "the_film's_energy_over_that_phase's_crystal_and_the_gases_meV_per_cation": {"r²SCAN+rVV10": 153.0, "r²SCAN": 114.1, "PBEsol": 105.7, "LDA": 99.6, "one-shot HSE06": 113.5, "HSE06": 112.5}, "coverage": "3.72 × (H2O taken up) per nm²", "energy_of_the_change_from_the_bare_film_eV": {"for": "each (H2O taken up)", "r²SCAN+rVV10": -2.14, "r²SCAN": -1.962, "PBEsol": -1.958, "LDA": -2.485, "one-shot HSE06": -1.792, "HSE06": -1.798, "methods_agree_on_the_sign": "yes"}}, "r²SCAN+rVV10_stress": {"about": "The film's stress beyond its crystal's, as the mean of its two faces. It's positive where a face would shrink, and x is along the cell's first axis.", "surface_stress_N_per_m": {"xx": 0.28, "yy": 1.47, "xy": 0.59}}, "levels_eV": {"the_top's_vacuum_over_the_bottom's": {"r²SCAN+rVV10": 0.0, "r²SCAN": 0.0, "PBEsol": 0.0, "LDA": 0.0, "HSE06": 0.0}, "about_the_edges": "Against the vacuum beside each face. The film's own edges are its last filled and first empty levels, wherever in the film they lie. The crystal's edges are those of the bulk, placed by the mean potential at the middle layers' cations, so they leave out surface states and confinement.", "the_film's_own_edges": {"r²SCAN+rVV10": {"top": {"ionisation_energy": 7.09, "electron_affinity": 2.85}, "bottom": {"ionisation_energy": 7.08, "electron_affinity": 2.84}, "gap": 4.24}, "one-shot HSE06": {"top": {"ionisation_energy": 7.84, "electron_affinity": 2.4}, "bottom": {"ionisation_energy": 7.84, "electron_affinity": 2.4}, "gap": 5.44}, "HSE06": {"top": {"ionisation_energy": 7.83, "electron_affinity": 2.49}, "bottom": {"ionisation_energy": 7.83, "electron_affinity": 2.49}, "gap": 5.34}}, "the_crystal's_edges": {"r²SCAN+rVV10": {"top": {"ionisation_energy": 7.07, "electron_affinity": 2.93}, "bottom": {"ionisation_energy": 7.07, "electron_affinity": 2.92}, "gap": 4.14}, "one-shot HSE06": {"top": {"ionisation_energy": 7.8, "electron_affinity": 2.49}, "bottom": {"ionisation_energy": 7.8, "electron_affinity": 2.48}, "gap": 5.31}, "HSE06": {"top": {"ionisation_energy": 7.8, "electron_affinity": 2.58}, "bottom": {"ionisation_energy": 7.8, "electron_affinity": 2.57}, "gap": 5.22}}, "change_in_the_crystal's_ionisation_energy_from_the_bare_film_as_the_faces'_mean": {"r²SCAN+rVV10": -0.55, "one-shot HSE06": -0.55, "HSE06": -0.53, "methods_agree_on_the_sign": "yes"}}, "r²SCAN+rVV10_structure": {"about": "Coordinations are Hoppe's effective ones, with their weighted bond lengths. An anion's charge is Bader's, with its hydrogens'. A face's anions are those down to 1.2 Å under its outer layer of cations.", "space_group_within_0.05_A": "P-1", "its_cut_leaves_two_like_faces": true, "the_crystal": {"coordination": 6.7, "bond_A": 2.143, "bader_charge_e": 2.67, "anions": ["4 O on 3 cations at 2.10 Å, -1.31 e", "4 O on 4 cations at 2.21 Å, -1.36 e"]}, "layers_of_cations_from_the_top": {"coordination": [6.1, 6.6, 6.7, 6.7, 6.6, 6.1], "bond_A": [2.125, 2.141, 2.143, 2.143, 2.141, 2.125], "bader_charge_e": [2.65, 2.67, 2.67, 2.67, 2.67, 2.65]}, "spacings_between_them_A": [2.637, 2.628, 2.631, 2.628, 2.637], "their_changes_from_the_crystal's_percent": [1.0, 0.6, 0.7, 0.6, 0.9], "each_face's_anions_and_any_foreign_ones_inside": {"top": ["1 O on 2 cations at 1.99 Å, -1.24 e", "1 O on 3 cations at 2.13 Å, -1.33 e", "2 OH on 2 cations at 2.19 Å, -0.69 e"], "bottom": ["1 O on 2 cations at 1.99 Å, -1.24 e", "1 O on 3 cations at 2.13 Å, -1.33 e", "2 OH on 2 cations at 2.19 Å, -0.69 e"]}, "cell_A": [[5.13, 0.0, 0.0], [0.0, 5.234, 0.0], [0.0, 0.0, 30.8]], "fractional_positions": {"H": "0.5305 0.3792 0.7722; 0.0703 0.0365 0.7507; 0.1270 0.9635 0.2492; 0.6668 0.6214 0.2278", "O": "0.4262 0.2549 0.7572; 0.3286 0.7471 0.7480; 0.9500 0.1486 0.7352; 0.8358 0.6575 0.7011; 0.4754 0.2367 0.6733; 0.3867 0.7504 0.6649; 0.0225 0.3258 0.6464; 0.9189 0.8301 0.6125; 0.5628 0.2583 0.5890; 0.4681 0.7429 0.5809; 0.1072 0.1700 0.5594; 0.0039 0.6687 0.5264; 0.6454 0.2424 0.5040; 0.5511 0.7577 0.4960; 0.1927 0.3315 0.4736; 0.0894 0.8302 0.4406; 0.7285 0.2573 0.4191; 0.6338 0.7419 0.4110; 0.2777 0.1701 0.3876; 0.1742 0.6745 0.3536; 0.8101 0.2499 0.3351; 0.7213 0.7636 0.3267; 0.3611 0.3428 0.2990; 0.2471 0.8517 0.2649; 0.8682 0.2535 0.2520; 0.7709 0.7457 0.2428", "Zr": "0.5899 0.9561 0.7177; 0.1835 0.4677 0.7097; 0.6953 0.5359 0.6352; 0.2540 0.0428 0.6209; 0.7718 0.9568 0.5495; 0.3401 0.4587 0.5359; 0.8567 0.5415 0.4641; 0.4247 0.0434 0.4505; 0.9425 0.9574 0.3791; 0.5013 0.4643 0.3649; 0.0134 0.5328 0.2904; 0.6072 0.0443 0.2824"}}, "run_times": ["a crystal's r²SCAN+rVV10 relaxation in VASP, with steps from PET-MAD (12 atoms): 274 s on 16 vCPUs (AMD EPYC).", "a search of the faces with the learned potential PET-MAD, 5 runs (36 to 42 atoms): 185 to 248 s each on 16 vCPUs (AMD EPYC, Intel Xeon).", "a film's r²SCAN+rVV10 relaxation in VASP, with steps from PET-MAD, 4 runs (36 to 42 atoms): 452 to 720 s each on 16 vCPUs (AMD EPYC, Intel Xeon).", "relaxations with the learned potential PET-MAD, 2 runs (36 to 42 atoms): 32 to 34 s each on 8 vCPUs (AMD EPYC, Intel Xeon).", "a film's single points in VASP, in r²SCAN+rVV10, r²SCAN, PBEsol and the LDA, with Bader's charges by critic2, 2 runs (36 to 42 atoms): 471 to 516 s each on 16 vCPUs (AMD EPYC, Intel Xeon).", "a film's one-shot HSE06 single point in VASP, after one in r²SCAN+rVV10, 2 runs (36 to 42 atoms): 351 to 597 s each on 16 vCPUs (AMD EPYC).", "a film's HSE06 single point in VASP, after one in r²SCAN+rVV10, 2 runs (36 to 42 atoms): 2,411 to 2,932 s each on 32 vCPUs (AMD EPYC, Intel Xeon).", "a crystal's single points in VASP, in r²SCAN+rVV10, r²SCAN, PBEsol and the LDA, with Bader's charges by critic2 (12 atoms): 157 s on 8 vCPUs (Intel Xeon).", "a crystal's one-shot HSE06 single point in VASP, after one in r²SCAN+rVV10, 2 runs (12 atoms): 108 to 197 s each on 8 vCPUs (AMD EPYC, Intel Xeon).", "a crystal's HSE06 single point in VASP, after one in r²SCAN+rVV10 (12 atoms): 645 s on 16 vCPUs (Intel Xeon).", "a crystal's single points in VASP, in r²SCAN+rVV10, r²SCAN, PBEsol and the LDA, with Bader's charges by critic2 (12 atoms): 179 s on 16 vCPUs (AMD EPYC).", "a crystal's HSE06 single point in VASP, after one in r²SCAN+rVV10 (12 atoms): 1,148 s on 32 vCPUs (AMD EPYC).", "a molecule's r²SCAN+rVV10 relaxation in VASP, and its single points in the other functionals (3 atoms): 457 s on 16 vCPUs (AMD EPYC)."]}